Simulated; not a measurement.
{"formula": "Zr3Al", "space_group": "Pm-3m", "property": "plasma frequency and Fermi velocity", "method": {"name": "r²SCAN", "program": "The DFT code and BoltzTraP2 26.3.1", "known_error": "In our tests on 28 metals, its plasma frequencies missed the measured ones by 13% in the median and were mostly too high, most of all in the magnets Fe and FeSn, at 1.7 and 2.6 times the measured."}, "notes": ["BoltzTraP2 interpolated the bands from 110 irreducible k-points. The sums over the Fermi surface are at 300 K, without spin–orbit coupling. The plasma frequency is Drude's, unscreened. All electrons are taken to have one mean free path λ, which isn't calculated. Correlations that make electrons heavier are left out."], "caution": "The crystal's structure or ground state is in some doubt; see the notes after the results.", "structure": {"cell": {"a": 4.377}, "sites": [["Zr", "3c", 0, 0.5, 0.5], ["Al", "1a", 0, 0, 0]], "relaxed_in": "r²SCAN", "starting_structure": "a calculated one from the Materials Project"}, "values": {"plasma_frequency_eV": 3.69, "rms_fermi_velocity_1e5_m_per_s": 4.05, "resistivity_times_mean_free_path_1e-16_ohm_m2": 14.9}, "ground_state": {"method": "r²SCAN", "program": "dft", "energy_above_hull_meV_per_atom": 0, "magnetic_order": "none"}, "notes_on_the_results": {"notes": ["The remaining notes are on the crystal's structure and ground state.", "Learned potentials relaxed some other structures of this formula and put them higher, and DFT didn't calculate them, so one may still be lower."]}, "run_times": {"this_property": ["r²SCAN single point with band energies, 3 runs (4 atoms, 9×9×9 k-mesh): from 2 s (bands at 44 k-points) to 5 s (bands at 320 k-points) on 4 vCPUs (AMD EPYC), summing to 9 s.", "BoltzTraP2, band interpolation and Boltzmann transport, 2 runs (4 atoms, 4 bands): 2 s (44 irreducible k-points) and 3 s (110 irreducible k-points) on 4 vCPUs (AMD EPYC).", "Together these used 56 vCPU-seconds."]}}